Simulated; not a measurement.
{"formula": "Ba3Zn2Si2", "space_group": "C2/m", "property": "Bader charges", "method": {"name": "r²SCAN, with Bader's analysis of the density", "program": "our DFT code", "known_error": "In our tests on over 100 crystals, our DFT code's and VASP's mean charges of an element differed by 0.01 e in the median, and by about 0.3 e at most, in perchlorates, where our DFT code's match a calculation with all the electrons."}, "notes": ["Sites are numbered by element in the order of the structure's list, and are given only where an element's atoms differ by 0.05 e or more.", "A Bader charge is not an oxidation state: in a salt it's usually smaller, and in an alloy it also counts how the atoms share the space.", "Our own script averages the atoms' charges, and gives any maximum of the density on a bond between two like atoms of a non-metal or metalloid to those atoms.", "Electrons between the atoms, as in an electride, count as an atom's unless the density has a maximum there."], "structure": {"cell": {"a": 12.228, "b": 4.92, "c": 7.719, "beta": 112.86}, "sites": [["Ba", "2a", 0, 0, 0], ["Ba", "4i", 0.1762, 0, 0.6161], ["Zn", "4i", 0.306, 0, 0.0814], ["Si", "4i", 0.4904, 0, 0.6525]], "relaxed_in": "r²SCAN", "starting_structure": "a calculated one from the Alexandria database"}, "values": {"mean_charges_e": {"Ba": 1.15, "Zn": -0.5, "Si": -1.23}, "charges_of_unlike_sites_e": {"Ba1": 1.24, "Ba2": 1.1}, "mean_basin_volumes_Å3": {"Ba": 30.4, "Zn": 26.8, "Si": 34.6}}, "ground_state": {"method": "r²SCAN", "program": "our DFT code", "energy_above_hull_meV_per_atom": 76, "magnetic_order": "none"}, "run_times": {"this_property": ["Our DFT code, r²SCAN single point with Bader charges (7 atoms, 480 k-points): 11 s on 16 vCPUs (AMD EPYC)."]}}